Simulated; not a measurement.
{"formula": "Na2CeHfTe4", "space_group": "P2/m", "property": "relaxed structure and formation energy", "method": {"name": "r²SCAN+rVV10", "program": "our DFT code"}, "notes": ["A learned potential took the relaxation's first steps, and DFT finished it. No distortion of lower symmetry was looked for, except any that an order of spins or orbitals brings, so the crystal may be unstable against one.", "The values with spin–orbit coupling rest on a further run, with no atom moved and the spins started along c. All the others leave it out. In our tests on six compounds, our DFT code and VASP differed by 0.01 eV per atom on average in the coupling's effect on the formation energy.", "The hull is built from a list of measured and predicted phases of these elements, in the same method. Most of those were relaxed by a learned potential and then loosely by DFT, which in a few left the potential's cell as it was.", "In our tests the cohesive energies of 22 transition metals missed by 0.4 eV per atom on average, and a compound carries its elements' errors in proportion.", "The states at the Fermi level are averaged over about 0.1 eV.", "A label such as Na1 counts that element's sites, in the structure's order.", "The formation energy is relative to bcc Na, fcc Ce, hcp Hf and trigonal Te.", "Our list of phases has no other structure of this formula, so none was compared.", "r²SCAN leaves the 4f electron of trivalent Ce at the Fermi level, which can make an insulator a metal. A partly filled 4f shell has several states in r²SCAN, and a calculation can end in one that is up to 0.1 eV per atom above the lowest.", "r²SCAN+rVV10 can give a metal moments that are too large, or that the real one lacks, and can choose the wrong order.", "The moment on Ce is the spin alone, without the orbital moment, which opposes the spin and is usually larger."], "caution": "Some of these results are doubtful; see the notes after them.", "values": {"formation_energy_eV_per_atom": -1.233, "energy_above_hull_meV_per_atom": 62, "cohesive_energy_eV_per_atom": 4.15, "band_gap_eV": 0.0, "states_at_fermi_level_per_eV_per_atom": 0.48, "unenhanced_sommerfeld_coefficient_mJ_per_K2_per_mol_of_atoms": 1.13, "density_g_per_cm3": 5.99, "volume_Å3_per_atom": 30.33, "magnetic_order": "antiferromagnetic", "kind_of_order_is_decided_in_this_method": false, "net_moment_μB_per_formula_unit": 0.0, "formation_energy_with_spin_orbit_eV_per_atom": -1.22, "band_gap_with_spin_orbit_eV": 0.0, "states_at_fermi_level_with_spin_orbit_per_eV_per_atom": 0.49, "dimensions_of_bonding": 3, "is_polar": false, "nearest_neighbours_Å": {"Hf–Te": 2.95, "Na–Te": 3.1, "Ce–Te": 3.15}, "neighbours": {"Na1": "6 Te (4 at 3.29 and 2 at 3.30 Å) [NaTe₆ octahedron, angles 81 to 99°]", "Na2": "6 Te at 3.10 Å [NaTe₆ octahedron, angles 82 to 98°]", "Ce": "6 Te at 3.15 Å [CeTe₆ octahedron, angles 86 to 94°]", "Hf": "6 Te (2 at 2.95 and 4 at 2.96 Å) [HfTe₆ octahedron, angles 87 to 93°]", "Te1": "1 Hf at 2.95 Å, 3 Na (2 at 3.10 and 1 at 3.30 Å) and 2 Ce at 3.15 Å", "Te2": "2 Hf at 2.96 Å, 3 Na (1 at 3.10 and 2 at 3.29 Å) and 1 Ce at 3.15 Å"}, "lowest_mixture_of_other_formulas": [{"formula": "NaCeTe2", "space_group": "Fd-3m", "share_of_atoms": 0.5, "formation_energy_eV_per_atom": -1.569, "structure_is_by_analogy": true}, {"formula": "Na2HfTe3", "space_group": "C2/m", "share_of_atoms": 0.333, "formation_energy_eV_per_atom": -1.092, "structure_is_from": "Alexandria"}, {"formula": "NaHf2Te4", "space_group": "P2/m", "share_of_atoms": 0.097, "formation_energy_eV_per_atom": -1.009, "structure_is_from": "Alexandria"}, {"formula": "Hf3Te2", "space_group": "I4/mmm", "share_of_atoms": 0.069, "formation_energy_eV_per_atom": -0.709, "structure_is_from": "the Materials Project"}], "energy_above_that_mixture_meV_per_atom": 62}, "structure": {"cell": {"a": 7.55, "b": 4.284, "c": 7.884, "beta": 107.92}, "sites": [["Na", "1a", 0, 0, 0], ["Na", "1e", 0.5, 0.5, 0], ["Ce", "1f", 0, 0.5, 0.5], ["Hf", "1g", 0.5, 0, 0.5], ["Te", "2m", 0.2692, 0, 0.7408], ["Te", "2n", 0.278, 0.5, 0.2724]], "relaxed_in": "r²SCAN+rVV10", "before_relaxation": {"source": "a calculated one from the Alexandria database", "space_group": "P2/m", "cell": {"a": 7.497, "b": 4.292, "c": 8.06, "beta": 107.65}, "sites": [["Na", "1a", 0, 0, 0], ["Na", "1e", 0.5, 0.5, 0], ["Ce", "1f", 0, 0.5, 0.5], ["Hf", "1g", 0.5, 0, 0.5], ["Te", "2m", 0.2659, 0, 0.7367], ["Te", "2n", 0.2779, 0.5, 0.2755]]}}, "notes_on_the_results": {"notes": ["Through its 6 Te, Na1 shares edges with 6 Na, 4 Ce and 2 Hf, and corners with 6 Hf. Through its 6 Te, Na2 shares edges with 6 Na, 2 Ce and 4 Hf, and corners with 6 Ce. Through its 6 Te, Ce shares edges with 6 Na, 2 Ce and 4 Hf, and corners with 6 Na. Through its 6 Te, Hf shares edges with 6 Na, 4 Ce and 2 Hf, and corners with 6 Na.", "The magnetic order is undecided, since the lowest states are too close to rank with confidence."], "on_the_method": {"known_error": "On compounds with a large volume per atom in our tests, it missed measured formation enthalpies by 0.06 eV per atom and volumes by 1.7% on average. Its competing phases and elements may have used any of our builds. Put on one zero, their energies agreed within 0.13 meV per atom in nine of ten, but about one magnetic run in fifty ended in another state."}}, "run_times": {"relaxation_and_ground_state": ["The learned potential PET-MAD, first guess at the structure, which DFT may not use (8 atoms): 12 s on 4 vCPUs (AMD EPYC).", "Our DFT code, r²SCAN+rVV10 single point (8 atoms, 36 k-points, spin-polarised): 58 s on 4 vCPUs (Intel Xeon).", "Our DFT code, r²SCAN+rVV10 single point, 17 runs (spin-polarised): from 18 s (8 atoms, 200 k-points, light settings) to 5.9 min (8 atoms, 384 k-points) on 16 vCPUs, summing to 28 min.", "Our DFT code, r²SCAN+rVV10 relaxation (8 atoms, 168 k-points, spin-polarised, 6 steps): 4.1 min on 16 vCPUs (Intel Xeon).", "Our DFT code, r²SCAN+rVV10 single point (8 atoms, 200 k-points, light settings): 23 s on 4 vCPUs (Intel Xeon).", "Our DFT code, r²SCAN+rVV10 single point with band energies (16 atoms, 210 k-points, bands at 162 k-points, spin-polarised): 5.7 min on 16 vCPUs (Intel Xeon).", "Our DFT code, r²SCAN+rVV10 single point with density of states (16 atoms, 40 k-points, 320-point k-mesh for the density of states, spin-polarised): 3.6 min on 16 vCPUs (Intel Xeon).", "Our DFT code, r²SCAN+rVV10+SOC single point with density of states (16 atoms, 40 k-points, 320-point k-mesh for the density of states): 22 min on 16 vCPUs (Intel Xeon).", "Together these used 17 vCPU-hours."]}}